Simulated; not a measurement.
{"formula": "K3B6O10Br", "space_group": "R3m", "property": "the gap in a hybrid that is tuned to an exact condition in this crystal", "method": {"name": "an optimally tuned hybrid, starting from the crystal as relaxed in r²SCAN", "program": "Our DFT code; Quantum ESPRESSO 7.5 and the patched development version 8.0dev_s227 for the tuning; Wannier90 4.0.3", "run_in": "an optimally tuned hybrid with spin–orbit coupling", "in_general": "It is a PBE-based variant of Wing et al.'s hybrid (arXiv:2012.03278). Exact exchange has a share 1/ε∞ at long range. At short range it is tuned until removing an electron from a valence Wannier function costs its level's depth. Elements beyond Ni bring spin–orbit coupling. On 16 simple solids' measured cells, ours missed measured gaps by 0.13 eV on average, 0.4 at worst, allowing for omitted zero-point motion. Quantum ESPRESSO gives the energies, Wannier90 the function, pydefect the images' term and our DFT code the bands. Our own scripts find the share and the function's level and spread, and take spin–orbit coupling and off-mesh edges from a simpler hybrid.", "caveats": ["With r²SCAN's permittivity in place of a hybrid's, this version's gaps lay 0.1 eV under the published method's on average in 16 solids, and 0.3 eV under at most."]}, "notes": ["The crystal as relaxed in r²SCAN was calculated, with no atom moved, in a hybrid based on PBE whose share of exact exchange changes smoothly with the distance between electrons, from one value to another, and is half-way at 1.3 Å. That distance, set by a range parameter of 0.2 per bohr, is held fixed. Quantum ESPRESSO and Wannier90 tuned the share, and our DFT code gave the bands.", "This is the gap of a rigid lattice. Zero-point motion narrows MgO's by 0.5 eV and LiF's by 1.2 (Miglio et al., arXiv:2011.12765; Engel et al., arXiv:2205.04265)."], "values": {"band_gap_by_the_optimally_tuned_hybrid_in_eV": 8.95, "excess_of_the_least_direct_gap_over_the_band_gap_by_the_optimally_tuned_hybrid_in_eV": 0, "tuned_share_of_exact_exchange_at_short_range_in_%": 52.5, "spread_of_the_Wannier_function_that_it's_tuned_on_in_Å²": 1.79}, "structure": {"cell": {"a": 10.114, "c": 8.859}, "sites": [["K", "9b", 0.1527, 0.8473, 0], ["B", "9b", 0.1501, 0.8499, 0.5538], ["B", "9b", 0.2461, 0.7539, 0.3359], ["O", "3a", 0, 0, 0.6624], ["O", "9b", 0.2222, 0.7778, 0.4928], ["O", "18c", 0.1002, 0.4328, 0.2572], ["Br", "3a", 0, 0, 0.2205]], "relaxed_in": "r²SCAN", "starting_structure": "a measured one from the Crystallography Open Database"}, "notes_on_the_results": {"notes": ["At long range the share is 40.1%, the inverse of the electronic permittivity, which by perturbation theory in r²SCAN is 2.49, the mean of the principal values 2.40, 2.54 and 2.54.", "The share at short range was tuned on a Wannier function of the topmost isolated valence bands (22 per formula unit). Of the functions nearest to Br, which make up 97% of the levels near the valence top, it had the highest mean level in a first trial. Its centre is at Br, and its spread is 1.79 Å².", "In exact theory, taking an electron out of the highest filled level costs just that level's depth. A solid's bands are too spread out to show whether a hybrid obeys this, so it is asked of the function. In a cell of 40 atoms, with 1.03 eV added for the hole's periodic images, taking the electron out cost 0.38 eV more than the depth at a share of 36%, and 0.03 eV more than the depth at a share of 51%. A straight line through those gives the tuned share, 52.5%. An error of a tenth in the images' term would move that by 4.4 points.", "Band gap in the tuned hybrid, with spin–orbit coupling: 8.95 eV, direct, at Γ. Without the coupling the band gap is 9.09 eV."]}, "run_times": {"this_calculation": ["Our DFT code, r²SCAN DFPT permittivity and Born charges with their ground state (20 atoms, 54 k-points, further k-points of its own for the field's response): 7 s on 16 vCPUs (AMD EPYC).", "pydefect, image-charge correction: 2 s on 4 vCPUs (AMD EPYC).", "Our DFT code, PBE-based global hybrid single point with band energies (20 atoms, 3×3×3 k-mesh, bands at 3 k-points): 30 s on 16 vCPUs (AMD EPYC).", "Our DFT code, range-separated hybrid single point (20 atoms, 3×3×3 k-mesh): 18 s on 16 vCPUs (AMD EPYC).", "Our DFT code, r²SCAN+SOC single point with band energies (20 atoms, 3×3×3 k-mesh, with a search for the band edges over many further k-points): 11 s on 16 vCPUs (AMD EPYC).", "Our DFT code, PBE-based global hybrid+SOC single point with band energies (20 atoms, 3×3×3 k-mesh, bands at 1 k-point): 1.9 min on 16 vCPUs (AMD EPYC)."]}}